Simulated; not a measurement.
{"formula": "Ca2AlO3F", "space_group": "P4/nmm", "property": "band gap under pressure", "method": {"name": "r²SCAN, from cells of slightly less and more volume with the shape and atoms relaxed, at 0 K", "program": "dft", "known_error": "In our tests of r²SCAN on nine mostly stiff crystals without moments, the gap's dE/d ln V was on average 1.0 eV from the measured one and its dE/dP 7 meV per GPa, though a soft crystal's error per GPa can be many times that."}, "notes": ["The remaining notes are on the crystal's structure and ground state.", "The gap in r²SCAN is typically 20 to 30% too narrow, by our tests."], "caution": "Some of these results are doubtful; see the notes after them.", "structure": {"origin_choice": 2, "cell": {"a": 3.636, "c": 12.302}, "sites": [["Ca", "2c", 0.25, 0.25, 0.1013], ["Ca", "2c", 0.25, 0.25, 0.3763], ["Al", "2c", 0.25, 0.25, 0.7698], ["O", "2c", 0.25, 0.25, 0.9168], ["O", "4f", 0.75, 0.25, 0.2563], ["F", "2c", 0.25, 0.25, 0.5645]], "relaxed_in": "r²SCAN", "starting_structure": "a calculated one from the Open Quantum Materials Database"}, "values": {"gap_slope_with_pressure_meV_per_GPa": null, "gap_slope_with_log_volume_eV": null, "least_direct_gap_slope_with_log_volume_eV": null, "hydrostatic_bulk_modulus_GPa": 134}, "ground_state": {"method": "r²SCAN", "program": "dft", "energy_above_hull_meV_per_atom": 23, "band_gap_eV": 4.45, "magnetic_order": "none"}, "notes_on_the_results": {"notes": ["With 2% less and more volume (steps of 0.02 in ln V), and the shape and atoms relaxed, the pressure changes by +2.80 and −2.57 GPa, which is a bulk modulus of 134 GPa. Each 1% of volume changes a by 0.31% and c by 0.38%.", "The r²SCAN gap changes by +31 meV when squeezed and by −87 meV when stretched. Those make no single slope. The squeezed side alone gives a dE/d ln V of −1.54 eV and the stretched side −4.34, and neither counts as a result.", "The least direct gap changes by +39 meV when squeezed and by −96 meV when stretched. Those make no single slope. The squeezed side alone gives a dE/d ln V of −1.95 eV and the stretched side −4.80, and neither counts as a result."]}, "run_times": {"this_property": ["r²SCAN relaxation in a fixed cell, 5 runs (14 atoms, 256 k-points): from 7 s (1 step) to 11 s (5 steps) on 16 vCPUs (AMD EPYC), summing to 46 s.", "r²SCAN single point with band energies, 3 runs (14 atoms, bands at 24 k-points): from 9 s (64 k-points) to 10 s (50 k-points) on 4 vCPUs (AMD EPYC), summing to 28 s.", "Together these used 14 vCPU-minutes."]}}